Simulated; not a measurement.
{"formula": "CaCoRhSi2", "space_group": "I-4m2", "property": "plasma frequency and Fermi velocity", "method": {"name": "r²SCAN", "program": "The DFT code and BoltzTraP2 26.3.1", "known_error": "In our tests on 28 metals, its plasma frequencies missed the measured ones by 13% in the median and were mostly too high, most of all in the magnets Fe and FeSn, at 1.7 and 2.6 times the measured."}, "notes": ["BoltzTraP2 interpolated the bands from 264 irreducible k-points. The sums over the Fermi surface are at 300 K, without spin–orbit coupling. The plasma frequency is Drude's, unscreened. All electrons are taken to have one mean free path λ, which isn't calculated. Correlations that make electrons heavier are left out.", "The remaining notes are on the crystal's structure and ground state.", "r²SCAN puts the magnetic metals Cr, Fe and Co too low in energy beside many of their compounds, so one that has been made can seem unstable, most of all where that element is among its competing phases."], "structure": {"cell": {"a": 3.974, "c": 9.967}, "sites": [["Ca", "2a", 0, 0, 0], ["Co", "2c", 0, 0.5, 0.25], ["Rh", "2d", 0, 0.5, 0.75], ["Si", "4e", 0, 0, 0.3707]], "relaxed_in": "r²SCAN", "starting_structure": "a calculated one from the Open Quantum Materials Database"}, "values": {"plasma_frequency_eV": 4.32, "rms_fermi_velocity_1e5_m_per_s": 6.11, "resistivity_times_mean_free_path_1e-16_ohm_m2": 16.4, "lowest_plasma_frequency_eV": 3.87, "highest_plasma_frequency_eV": 5.12, "resistivity_times_mean_free_path_along_best_axis_1e-16_ohm_m2": 12.9, "resistivity_times_mean_free_path_along_worst_axis_1e-16_ohm_m2": 19.0}, "ground_state": {"method": "r²SCAN", "program": "dft", "energy_above_hull_meV_per_atom": 21, "magnetic_order": "none"}, "notes_on_the_results": {"notes": ["The plasma frequency is 3.87 eV in the ab plane and 5.12 along c, with a root mean square of 4.32. On their own k-mesh, these sums have 0.30 states per eV and atom at the Fermi level.", "The resistivity times λ is 19.0 × 10⁻¹⁶ Ω m² in the ab plane and 12.9 along c, with a harmonic mean of 16.4."]}, "run_times": {"this_property": ["r²SCAN single point with band energies, 3 runs (5 atoms, 576 k-points): from 10 s (bands at 89 k-points) to 18 s (bands at 320 k-points) on 4 vCPUs (AMD EPYC), summing to 43 s.", "BoltzTraP2, band interpolation and Boltzmann transport, 2 runs (5 atoms): 4 s (4 bands, 264 irreducible k-points) and 5 s (5 bands, 89 irreducible k-points) on 4 vCPUs (AMD EPYC).", "Together these used 3.5 vCPU-minutes."]}}